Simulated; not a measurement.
{"formula": "CaPd4As2", "space_group": "P4_2/mnm", "property": "optical response and colour of a metal", "method": {"name": "r²SCAN", "program": "dft", "known_error": "In our tests on 21 metals, its reflectance near 633 nm missed the measured one by 4 percentage points in the median, but by 19 to 28 in copper, TiN and AuAl₂, and in an earlier test by 38 in VN."}, "notes": ["The spectrum is that of independent particles, without local fields or spin–orbit coupling. The free electrons' damping isn't calculated, but taken as 0.1 eV. The transitions between bands are smeared by 0.1 eV, and their lifetimes, which would smooth peaks and dips, are left out.", "A reflectance is a flat surface's at normal incidence, and the colour is that of its mirror reflection in daylight. They and ε are means over polarisations. The film is free-standing and has that mean ε, and the sunlight is AM1.5G. The sphere is far smaller than the wavelength, and a value for a range is a mean over photon energy.", "The lowest plasmon is taken as the first energy at which ε₁ rises through zero with an ε₂ under 2, or under 5 if that zero is sharp. The strongest peak of energy loss can lie far higher. Over 8 eV ε₁ often grazes zero, so the plasmon can be many eV wide, and another zero could have counted. Its energy hasn't been tested against measurement."], "values": {"unscreened_plasma_energy_of_free_electrons_eV": 3.65, "least_unscreened_plasma_energy_over_polarisations_eV": 3.27, "polarisation_of_plasmon_and_onset": "along c", "lowest_plasmon_eV": 12.24, "interband_onset_eV": null, "reflectance_percent": {"450 nm": 48, "550 nm": 55, "633 nm": 60, "650 nm": 60}, "permittivity_at_633_nm": {"ε1": -6.8, "ε2": 15}, "interband_ε2": {"0.5 eV": 80, "0.75 eV": 73, "1 eV": 40, "1.25 eV": 28, "1.5 eV": 20, "2 eV": 14, "3 eV": 7.9, "5 eV": 5.4}, "plasmonic_quality_−ε1/ε2_at_633_nm": 0.46, "colour_CIELAB": {"L*": 79, "a*": 2, "b*": 8, "C*": 8}, "sunlight_absorbed_by_an_opaque_piece_percent": 38, "daylight_through_a_10_nm_film_percent": 35, "width_of_hyperbolic_range_eV": 0.0, "absorption_of_a_small_sphere_in_water_um2_per_um3": {"400 to 700 nm": 25, "700 to 1350 nm": 5.5}, "mean_interband_ε2_from_800_to_2500_nm": 48}, "structure": {"cell": {"a": 7.876, "c": 3.908}, "sites": [["Ca", "2a", 0, 0, 0], ["Pd", "8i", 0.1675, 0.5811, 0], ["As", "4f", 0.2765, 0.2765, 0]], "relaxed_in": "r²SCAN", "starting_structure": "a calculated one from the Alexandria database"}, "ground_state": {"method": "r²SCAN", "program": "dft", "energy_above_hull_meV_per_atom": 0, "magnetic_order": "none"}, "notes_on_the_results": {"notes": ["The free electrons' plasma energy is 3.65 eV (3.3 across c and 4.3 along c). The plasmon is given for light polarised along c, where the crystal conducts best. That polarisation's ε₁ first rises through zero at 3.90 eV, but with an ε₂ of 5.8 that is too damped to count as a plasmon. The lowest zero that is sharp, or has little loss, is the plasmon at 12.24 eV.", "For light polarised along c, the ε₂ of the transitions between bands is already over 1 at 0.3 eV, the lowest energy that is looked at, so no onset is given. A clear window, in which it stays under 1 just above the plasmon, is looked for only where the plasmon lies under 5 eV.", "At 633 nm, by axis, ε is −4.7 + 15i across c and −11 + 14i along c. Depending on the polarisation, it reflects 56% across c and 67% along c, a contrast of 11 points.", "The absorption of a small sphere of it in water has no strong, clear peak between 0.5 and 5 eV, but rises to 65 μm² per μm³ by 5 eV. The sphere's plasmon needs ε₁ near −3.5 and a small ε₂.", "From 6.85 eV to 7.12 eV, ε₁ is negative for one polarisation and positive for another, and that is the widest of several such stretches. But to count as hyperbolic it has to be larger in size than ε₂ in both, and no such range is 0.05 eV wide. Within that stretch it comes nearest at 7.00 eV, where ε is 1.1 + 4.8i across c and −0.09 + 5.0i along c."]}, "run_times": {"this_property": ["r²SCAN single point with independent-particle optics (14 atoms, 252 k-points, 63-point k-mesh for the optics, 236 bands, k·p interpolation between the k-points): 2.6 min on 4 vCPUs (AMD EPYC)."]}}